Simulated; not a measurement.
{"material": "amorphous Ge₄₈Te₅₂", "family": "selector and phase-change alloys", "design": {"base": "Ge", "second": "Te", "second_percent": 52, "third": null, "third_percent": 0, "fourth": null, "fourth_percent": 0}, "nominal_atomic_percent": {"Ge": 48.0, "Te": 52.0}, "method": "One cell of this glass, which learned potentials quenched from the melt and DFT then relaxed. One cell's values scatter about the glass's. The melts were cooled under a load, which was chosen to bring six trial glasses near their measured densities. So fast a quench leaves more disorder than a real glass has, and the composition may really crystallise or unmix. VASP then calculated the cells in r²SCAN+rVV10 at one k-point, without spin. A cell counts as relaxed if no force is over 0.15 eV/Å. A learned potential proposes how the ions follow a strain or a field, and directions in which it slides are pinned. That can leave one cell's modulus a fifth too high. The moduli are Voigt's averages, an upper bound. Neighbours are counted within 0.4 Å of the sum of their covalent radii but not across four-membered rings, and their means are over the atoms. The mean bond length averages each kind of bond's median. The formation energy is from the elements' crystals and molecules, whose runs had their own cutoff and k-meshes, with no correction. The electrons' responses are plain r²SCAN's. The spectrum is of independent electrons on a finer mesh, with the empty bands raised by HSE06's shift. Tauc's line is fitted where α is 100,000 to 400,000 per cm. The index is at 1550 nm, from that spectrum alone. The index leaves out the defects' absorption, below the Tauc gap or under 0.25 eV in r²SCAN. A nearly gapless cell's index can be a fifth from the others'.", "check_against_measurements": {"summary": "Against measurements on chalcogenide films and glasses, this method's mean error, and its root-mean-square error in a change, were: density 3% low and 4% (32 cases, and 1 with no value); Young's modulus 14% low and 20% (32 cases); index 7% high and 11% (18 cases); dielectric constant κ 4% high and 24% (8 cases, and 2 with no value); Tauc gap 22% low and 29% (27 cases). Over amorphous materials of all sorts, they were 1% high and 2% for 50 bond lengths, and 1% high and 13% for 53 coordination numbers. Between like materials the Tauc gap did no better than predicting no change. There were too few cases to judge dielectric constant κ. No formation energy or thermal conductivity was compared.", "properties": {"density": {"bar": "met", "least_change_taken_as_resolved": "10%"}, "Young's modulus": {"bar": "missed, with an error in a change of 20%, against a bar of 13% and 44% for predicting no change", "least_change_taken_as_resolved": "22%"}, "refractive index": {"bar": "missed, with an error in a change of 11%, against a bar of 3.5% and 22% for predicting no change", "least_change_taken_as_resolved": "13%"}, "mean bond length": {"bar": "missed, with an error in a change of 2.7% among films, against a bar of 2% and 22% for predicting no change", "least_change_taken_as_resolved": "4%"}, "mean coordination number": {"bar": "missed, with an error in a change of 13% (15% among films), against a bar of 10% and 69% for predicting no change", "least_change_taken_as_resolved": "17%"}}, "failed": {"Tauc gap, between like materials": "an error in a change of 29%, against a bar of 9% and 24% for predicting no change"}}, "atoms_in_the_cell": {"Ge": 48, "Te": 52}, "density_g_per_cm3": 5.719, "youngs_modulus_gpa": 36.37, "mean_coordination": 3.0, "mean_bond_length_angstrom": 2.735, "formation_energy_ev_per_atom": 0.057, "bulk_modulus_gpa": 26.043, "shear_modulus_gpa": 14.35, "failures": [], "structure_from_the_learned_potential": {"cubic_cell_side_angstrom": 14.3, "positions_angstrom": {"Ge": [[14.192, 11.92, 1.884], [3.481, 4.916, 4.284], [11.909, 7.22, 9.911], [4.126, 0.493, 0.217], [2.839, 8.631, 9.797], [12.051, 12.928, 3.194], [6.054, 7.758, 4.259], [11.198, 11.471, 12.989], [1.326, 5.34, 1.988], [9.877, 12.065, 2.446], [4.462, 2.691, 11.578], [8.516, 13.679, 1.026], [11.776, 5.905, 1.081], [0.042, 8.926, 12.589], [11.068, 0.769, 4.049], [8.044, 5.278, 8.072], [3.488, 6.644, 11.312], [13.225, 12.16, 8.528], [7.589, 5.05, 12.032], [5.508, 12.988, 7.584], [6.938, 3.471, 4.517], [4.935, 2.597, 7.758], [11.727, 4.449, 12.642], [5.115, 11.198, 0.392], [2.887, 9.499, 5.775], [9.216, 7.772, 1.929], [9.751, 1.292, 12.073], [9.388, 11.705, 8.884], [11.349, 2.987, 8.924], [6.356, 9.094, 11.724], [5.752, 12.988, 11.679], [3.434, 13.14, 5.864], [10.39, 0.208, 6.374], [1.709, 8.746, 3.735], [5.936, 7.223, 0.428], [8.434, 1.526, 7.266], [3.234, 12.924, 3.356], [6.111, 8.874, 8.038], [12.157, 8.095, 4.5], [13.546, 9.316, 2.823], [6.105, 3.278, 1.257], [9.752, 8.647, 4.27], [14.215, 0.233, 4.965], [1.736, 0.942, 8.875], [1.007, 3.103, 10.034], [10.11, 12.089, 6.493], [14.19, 6.501, 9.119], [1.309, 4.266, 13.85]], "Te": [[10.891, 9.909, 1.323], [12.96, 2.489, 4.281], [6.938, 9.279, 2.095], [11.597, 5.658, 3.774], [9.227, 3.766, 5.962], [8.159, 7.515, 5.957], [0.904, 13.108, 10.041], [3.489, 6.993, 2.57], [2.034, 1.927, 12.674], [5.561, 13.375, 2.247], [10.051, 5.313, 10.016], [4.272, 0.409, 9.454], [8.543, 11.129, 4.606], [7.239, 5.391, 2.576], [13.582, 8.135, 6.707], [11.098, 8.781, 8.001], [7.231, 2.916, 9.328], [5.251, 10.394, 5.352], [3.727, 2.926, 2.65], [0.412, 9.572, 9.924], [9.001, 1.499, 2.71], [8.199, 7.428, 13.199], [12.362, 11.412, 5.35], [11.292, 12.63, 10.396], [5.35, 5.084, 6.097], [12.689, 0.429, 7.58], [13.884, 11.783, 13.472], [6.406, 0.629, 5.823], [4.059, 8.689, 13.327], [2.99, 7.508, 7.42], [11.692, 8.41, 12.223], [3.285, 4.362, 9.363], [9.358, 3.502, 13.684], [2.544, 10.686, 2.102], [4.596, 10.58, 9.699], [7.736, 13.605, 9.408], [0.949, 5.138, 4.754], [6.398, 0.997, 12.998], [14.054, 7.41, 1.032], [13.156, 3.477, 0.517], [8.475, 9.381, 9.556], [5.065, 4.707, 13.464], [7.41, 11.373, 13.147], [1.459, 11.529, 6.449], [0.681, 6.005, 11.809], [12.311, 2.11, 11.289], [10.878, 14.101, 14.09], [3.347, 12.606, 13.108], [2.158, 1.245, 6.196], [6.084, 6.736, 9.889], [1.3, 0.039, 2.263], [13.625, 4.087, 7.984]]}}, "structure_relaxed_by_dft": {"cubic_cell_side_angstrom": 14.324, "positions_angstrom": {"Ge": [[14.251, 11.984, 1.802], [3.648, 4.806, 4.192], [11.877, 7.32, 9.899], [3.83, 0.371, 0.219], [2.933, 8.668, 9.845], [12.167, 12.995, 3.178], [5.894, 7.908, 4.416], [11.122, 11.55, 12.881], [1.197, 5.153, 2.135], [9.974, 12.1, 2.329], [4.494, 2.684, 11.581], [8.611, 13.696, 0.841], [11.804, 5.797, 0.894], [0.138, 8.907, 12.628], [11.128, 0.868, 3.96], [7.978, 5.272, 8.02], [3.549, 6.701, 11.395], [13.275, 12.249, 8.533], [7.639, 5.099, 12.038], [5.576, 13.148, 7.691], [6.989, 3.442, 4.65], [5.097, 2.62, 7.88], [11.766, 4.412, 12.619], [5.011, 11.161, 0.5], [2.829, 9.475, 5.787], [9.208, 7.651, 2.057], [9.758, 1.348, 11.986], [9.418, 11.762, 8.822], [11.331, 3.105, 8.892], [6.354, 9.116, 11.78], [5.74, 12.984, 11.772], [3.442, 13.115, 5.898], [10.415, 0.216, 6.273], [1.598, 8.55, 3.785], [5.962, 7.159, 0.489], [8.613, 1.559, 7.461], [3.17, 12.94, 3.361], [6.267, 8.987, 8.118], [12.076, 8.091, 4.435], [13.313, 9.342, 2.659], [6.152, 3.162, 1.116], [9.667, 8.757, 4.308], [14.226, 0.294, 4.959], [1.699, 0.964, 8.873], [1.006, 3.227, 9.998], [10.148, 12.101, 6.383], [14.153, 6.648, 9.157], [1.294, 4.206, 13.879]], "Te": [[10.825, 9.818, 1.202], [13.021, 2.624, 4.299], [6.84, 9.191, 2.174], [11.278, 5.742, 3.592], [9.278, 3.806, 6.047], [8.092, 7.635, 6.013], [0.779, 13.248, 10.245], [3.463, 6.849, 2.497], [2.012, 1.901, 12.592], [5.509, 13.318, 2.192], [10.055, 5.404, 9.993], [4.223, 0.449, 9.553], [8.53, 11.277, 4.429], [7.252, 5.181, 2.558], [13.588, 8.099, 6.644], [11.131, 8.902, 7.968], [7.287, 3.035, 9.601], [5.198, 10.453, 5.343], [4.015, 2.633, 2.779], [0.513, 9.671, 9.974], [8.961, 1.451, 2.66], [8.22, 7.458, 13.295], [12.457, 11.418, 5.295], [11.285, 12.81, 10.33], [5.401, 5.049, 6.172], [12.776, 0.439, 7.44], [13.861, 11.718, 13.428], [6.54, 0.676, 5.906], [4.066, 8.624, 13.393], [2.975, 7.498, 7.481], [11.786, 8.413, 12.261], [3.371, 4.32, 9.343], [9.346, 3.545, 13.681], [2.41, 10.624, 2.162], [4.691, 10.66, 9.797], [7.675, 13.567, 9.562], [1.162, 5.012, 4.934], [6.33, 0.946, 13.108], [14.107, 7.267, 1.064], [13.149, 3.37, 0.499], [8.581, 9.467, 9.704], [5.055, 4.714, 13.46], [7.344, 11.399, 13.3], [1.456, 11.546, 6.592], [0.696, 5.88, 11.752], [12.343, 2.122, 11.185], [10.971, 14.208, 13.974], [3.307, 12.458, 13.074], [2.202, 1.233, 6.212], [6.081, 6.882, 9.978], [1.327, 0.085, 2.054], [13.61, 4.261, 7.956]]}}, "run_times": ["melt and quench on a learned NEP in LAMMPS, and an anneal on PET-MAD-S 1.6, 6 runs (100 atoms): 941 to 1,327 s each on 4 vCPUs (AMD EPYC).", "r²SCAN+rVV10 relaxation in VASP, 6 runs (100 atoms): 677 to 1,501 s each on 16 vCPUs (AMD EPYC, Intel Xeon).", "r²SCAN response to a field in VASP (100 atoms): 2,201 s on 16 vCPUs (AMD EPYC).", "r²SCAN+rVV10 force constants in VASP (100 atoms): 415 s on 16 vCPUs (AMD EPYC).", "r²SCAN+rVV10 elastic constants in VASP, 6 runs (100 atoms): 776 to 1,360 s each on 16 vCPUs (AMD EPYC, Intel Xeon).", "HSE06 levels in VASP, 4 runs (100 atoms): 151 to 195 s each on 16 vCPUs (AMD EPYC, Intel Xeon).", "r²SCAN optical spectrum in VASP, 4 runs (100 atoms): 371 to 594 s each on 16 vCPUs (AMD EPYC, Intel Xeon).", "r²SCAN response to a field in VASP, with no result, 3 runs: 56 to 70 s each on 16 vCPUs (AMD EPYC, Intel Xeon)."]}